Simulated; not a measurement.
{"formula": "RbMg4Bi2Sb", "space_group": "P4/mmm", "property": "refractive index and optical absorption", "method": {"name": "r²SCAN+rVV10 by independent particles, moved to HSE06's gap, without excitons, local fields, phonons or spin–orbit coupling", "program": "dft", "known_error": "In our tests on 54 crystals with direct gaps over 1.2 eV, it missed the refractive index measured below the gap by 3% on average, while Abbe numbers were about a quarter too high, and absorption near the edge was often only half the measured."}, "notes": ["If p, d or f levels of Bi and Sb form a band edge, spin–orbit coupling mixes them, which can brighten a weak or forbidden transition, though not one that parity forbids, and can shrink the spread between polarisations.", "The onsets share the error of HSE06's gap. In our tests on 56 compounds of Tl, Pb or Bi, HSE06 without spin–orbit coupling missed the measured gap by 0.5 eV on average, and was usually too wide.", "The remaining notes are on the crystal's structure and ground state.", "The ground state's two gaps alone don't show whether spin–orbit coupling has inverted the bands.", "Without spin–orbit coupling, the gap in r²SCAN+rVV10 of a compound of Pb, Bi or Po can be far wider than the real one, as it is in PbTe and Bi₂Te₃.", "With spin–orbit coupling a gap in r²SCAN+rVV10 is usually too narrow, unless the bands are inverted, so it needn't be nearer the real one than the gap without."], "caution": "Some of these results are doubtful; see the notes after them.", "values": {"refractive_index_at_long_wavelengths": 3.1, "electronic_permittivity": 9.59, "refractive_index_at_589_nm": 3.8, "refractive_index_at_589_nm_by_polarisation": {"across c": 3.72, "along c": 3.96}, "birefringence_at_long_wavelengths": 0.068, "birefringence_at_589_nm": 0.237, "abbe_number": null, "onset_of_direct_absorption_at_1_per_μm_eV": 1.44, "onset_above_band_gap_eV": 0.22, "onset_of_direct_absorption_at_10_per_μm_eV": 2.41, "direct_absorption_at_589_nm_per_μm": 3.9, "efficiency_of_an_ideal_solar_cell_0.5_μm_thick_by_direct_absorption_percent": 25.1}, "structure": {"cell": {"a": 4.735, "c": 11.234}, "sites": [["Rb", "1a", 0, 0, 0], ["Mg", "4i", 0, 0.5, 0.3381], ["Bi", "2h", 0.5, 0.5, 0.1915], ["Sb", "1b", 0, 0, 0.5]], "relaxed_in": "r²SCAN+rVV10", "starting_structure": "a calculated one from the Open Quantum Materials Database"}, "ground_state": {"method": "r²SCAN+rVV10", "program": "dft", "energy_above_hull_meV_per_atom": 0, "magnetic_order": "none"}, "notes_on_the_results": {"notes": ["Every transition is moved up by 0.13 eV, which makes the least direct gap 1.27 eV, as in HSE06. The band gap in HSE06 is 1.21 eV, and without phonons nothing is absorbed between the two.", "The transition across r²SCAN+rVV10's least direct gap, at Γ, is weak: its Kane energy 2|p|²/m is 0.15 eV, as a mean over polarisations (0.00 across c and 0.46 along c). The first transition at that point whose mean Kane energy is 1 eV or more lies 0.13 eV higher.", "Some polarisation reaches 1 per μm at 1.42 eV, and at 1.69 eV all of them do, a spread of 0.27 eV. By axis, it is first reached at 1.42 eV across c and 1.69 eV along c.", "Up to 8 eV, the mean ε₂, smoothed by 0.1 eV, has peaks of 18 at 3.1 eV and 24 at 3.7 eV.", "Light of 589 nm lies above the direct gap, so the index there is the real part of a complex one, which we haven't tested and which can change fast with the wavelength. The mean index rises by 0.7768 from 656 to 486 nm, for an Abbe number of 3.6, which doesn't count, since the crystal absorbs at or near those wavelengths.", "Sunlight (AM1.5G) offers 39.3 mA/cm² above the band gap of 1.21 eV, of which a film 500 nm thick on a mirror, with no reflection at its front, absorbs 29.8 by direct transitions. With only the radiative loss of a perfect absorber with that gap, a film's efficiency would be 25.1%.", "Spin–orbit coupling, which is left out, narrows the least direct gap by 0.46 eV, and may move the onsets by as much. The absorption at 589 nm could then be much stronger. A solar cell's efficiency could be far from this one."]}, "run_times": {"this_property": ["HSE06 single point with band energies (8 atoms, 64 k-points, bands at 3 k-points): 20 s on 16 vCPUs (Intel Xeon).", "r²SCAN+rVV10 single point with independent-particle optics (8 atoms, 72 k-points, 92 bands, k·p interpolation between the k-points): 65 s on 4 vCPUs (Intel Xeon).", "r²SCAN+rVV10 single point with independent-particle optics (8 atoms, 72 k-points, 1 k-point for the optics, 14 empty bands): 25 s on 4 vCPUs (Intel Xeon).", "Together these used 11 vCPU-minutes."]}}